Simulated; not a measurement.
{"material": "Fm-3m Pt(110) on Pm-3m NiAl(110)", "family": "joints between two conductors", "design": {"substrate": "NiAl", "film": "Pt", "fit": 1}, "method": "One abrupt interface between two stoichiometric slabs in vacuum, at 0 K, with the film strained to the substrate. Indices are on the axes of each space group's standard setting. Each crystal was relaxed beforehand in r²SCAN+rVV10 in VASP. The learned potential PET-MAD ranked its faces and endings, and with D3 chose the arrangement, and but for magnetic metals and some other magnets set the film's thinning and inner displacements and each slab's far face, which DFT holds as they are. r²SCAN+rVV10 in our DFT code (PAW, 480 eV, dipole correction) relaxed up to 6 Å on each side of the interface, and the same atoms of each slab alone, for up to three pairs of endings. The values are those of the pair with the highest work of separation less the cost of its two cuts, which is the potential's less what the bare slabs gain in DFT.", "check_against_measurements": {"summary": "The works were compared with published values for 30 pairs. The 6 pairs of solid elements, whose values rest on estimated surface energies, were 0.27 J/m² off (root mean square), but the 24 of a metal on a carbide, nitride or boride, mostly measured as liquid drops and then raised by 28% (the median by which the solid metals' calculated surface energies exceed their liquids' measured surface tensions), were 1.3 J/m² too high on average, and their differences hardly beat predicting none (1.15 against 1.26 J/m²). The work functions of 41 faces, nearly all of elements, were 0.31 eV off, and 0.11 eV too low on average. Works between other compounds, and the distance, are unchecked. About a fifth of the library was added after this comparison: most of its magnets, ordered alloys and semimetals, every crystal of over 24 atoms, and those with Pr, Nd or a noble gas.", "properties": {"work of separation": {"bar": "missed, with an error in a change of 1.18 J/m², against a bar of 0.45 and 1.44 for predicting no change", "least_change_taken_as_resolved": "1.45 J/m²"}, "contact potential": {"bar": "missed, with an error in a change of 0.41 eV, against a bar of 0.30 and 0.82 for predicting no change", "least_change_taken_as_resolved": "0.45 eV"}}}, "warnings": ["Nothing tests how far the two crystals would react in time, or whether this interface could be grown. Other faces, endings or oxygen contents can give very different values."], "substrate": {"formula": "NiAl", "space_group": "Pm-3m", "lattice_lengths_A": [2.857, 2.857, 2.857], "face": "(110)", "cells_in_the_ending": 1, "outer_planes_before_relaxing": "NiAl, NiAl at 2.0 Å", "on_the_relaxed_bare_face": "each element's outermost atom lies at a depth of 0.0 Å for Al and 0.2 Å for Ni", "bare_work_function_eV": 4.93}, "film": {"formula": "Pt", "space_group": "Fm-3m", "lattice_lengths_A": [3.935, 3.935, 3.935], "face": "(110)", "cells_in_the_ending": 1, "outer_planes_before_relaxing": "Pt, Pt at 1.4 Å, Pt at 2.8 Å", "note": "The lattice lengths are the unstrained crystal's, and the bare levels the strained film's.", "bare_work_function_eV": 5.46}, "fit": "2 cells of Pt(110) on 2 of NiAl(110), with [1-12] along [1-11], in 23.1 Å² and 42 atoms; the film is strained by +2.7% and +2.7% in the plane and −2.5% along its normal", "values": {"work_of_separation_J_per_m2": 4.5, "shortest_distance_across_A": 2.57, "contact_potential_eV": 0.54}, "standard_errors": {}, "definitions": {"work_of_separation_J_per_m2": "The energy to part the interface into two relaxed slabs, with the film still strained.", "shortest_distance_across_A": "The shortest distance between an atom of the substrate and one of the film.", "contact_potential_eV": "The film's work function less the substrate's, on the bare faces that join."}, "search": ["the learned potential PET-MAD, with D3's dispersion, relaxed 32 placings, and has a work of separation of 4.55 J/m² for this one", "NiAl ends, before relaxing and in one cell of its face, in NiAl, NiAl at 2.0 Å"], "other_endings": [], "bonding": "shortest distance across 2.57 Å (Pt–Ni, the film's atom first); contacts within 1.17 times their covalent radii and 0.7 Å of both atoms' shortest: Pt–Ni 17.3 per nm² at 2.57 Å, Pt–Al 17.3 per nm² at 2.57–2.58 Å", "structure": {"cell_A": [[2.857, 4.041, 0.0], [-2.857, 4.041, 0.0], [0.0, 0.0, 35.84]], "symbols": "Ni Al Ni Al Ni Al Ni Al Ni Al Ni Al Ni Al Ni Al Ni Al Ni Al Ni Al Ni Al Pt Pt Pt Pt Pt Pt Pt Pt Pt Pt Pt Pt Pt Pt Pt Pt Pt Pt", "substrate_atoms": 24, "positions_from_the_learned_potential_A": [[0.0, 2.02, 6.73], [-1.43, 4.04, 6.59], [2.86, 4.04, 8.7], [1.43, 2.02, 8.65], [0.0, 2.02, 10.67], [-1.43, 4.04, 10.68], [0.0, 0.01, 12.67], [1.43, 2.03, 12.71], [0.0, 2.03, 14.78], [-1.43, 4.05, 14.64], [0.0, 0.02, 16.49], [1.43, 2.04, 17.02], [0.0, 6.06, 6.73], [1.43, 4.04, 6.59], [-0.0, 4.04, 8.7], [1.43, 6.06, 8.65], [0.0, 6.06, 10.67], [1.43, 4.04, 10.68], [0.0, 4.05, 12.67], [-1.43, 2.03, 12.71], [0.0, 6.07, 14.78], [1.43, 4.05, 14.65], [-0.0, 4.06, 16.49], [-1.43, 2.04, 17.01], [1.44, 4.06, 29.25], [0.01, 6.08, 28.17], [-1.42, 4.06, 26.65], [0.0, 6.08, 25.33], [1.43, 4.06, 24.0], [-0.0, 6.08, 22.63], [1.43, 4.06, 21.29], [-0.0, 6.08, 19.9], [1.43, 4.06, 18.6], [-1.41, 4.06, 29.25], [0.01, 2.04, 28.17], [1.43, 4.06, 26.65], [0.0, 2.04, 25.33], [-1.43, 4.06, 24.0], [-0.0, 2.04, 22.63], [-1.43, 4.06, 21.29], [-0.0, 2.04, 19.9], [-1.43, 4.06, 18.61]], "relaxed_positions_A": [[0.0, 2.02, 6.73], [-1.43, 4.04, 6.59], [2.86, 4.04, 8.7], [1.43, 2.02, 8.65], [0.0, 2.02, 10.67], [-1.43, 4.04, 10.68], [-0.0, 0.0, 12.68], [1.43, 2.02, 12.72], [0.0, 2.03, 14.82], [-1.43, 4.05, 14.64], [0.0, 0.01, 16.52], [1.43, 2.03, 17.05], [0.0, 6.06, 6.73], [1.43, 4.04, 6.59], [-0.0, 4.04, 8.7], [1.43, 6.06, 8.65], [0.0, 6.06, 10.67], [1.43, 4.04, 10.68], [0.0, 4.04, 12.68], [-1.43, 2.02, 12.72], [-0.0, 6.07, 14.82], [1.43, 4.05, 14.65], [-0.0, 4.05, 16.52], [-1.43, 2.03, 17.05], [1.44, 4.06, 29.29], [0.01, 6.08, 28.2], [-1.42, 4.06, 26.69], [0.0, 6.08, 25.36], [1.43, 4.05, 24.04], [-0.0, 6.07, 22.65], [1.43, 4.05, 21.34], [-0.0, 6.07, 19.93], [1.43, 4.05, 18.65], [-1.41, 4.06, 29.29], [0.01, 2.04, 28.2], [1.43, 4.06, 26.69], [0.0, 2.04, 25.36], [-1.43, 4.05, 24.04], [-0.0, 2.03, 22.65], [-1.43, 4.05, 21.34], [-0.0, 2.03, 19.93], [-1.43, 4.05, 18.65]], "largest_force_eV_per_A": 0.009}, "run_times": ["structure search with the learned potential PET-MAD and D3 (42 atoms): 65 s on 16 vCPUs (Intel Xeon).", "r²SCAN+rVV10 relaxation of a slab in our DFT code, 3 runs (18 to 42 atoms): 31 to 73 s each on 16 vCPUs (AMD EPYC, Intel Xeon).", "r²SCAN+rVV10 single point of a slab in our DFT code, 3 runs (18 to 42 atoms): 17 to 76 s each on 16 vCPUs (AMD EPYC, Intel Xeon)."]}